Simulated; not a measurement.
{"formula": "AgNbO3", "space_group": "Cmcm", "property": "effective masses", "method": {"name": "r²SCAN without spin–orbit coupling or phonons, as the bare bands' conductivity masses, averaged over each edge's carriers at 300 K", "program": "The DFT code and BoltzTraP2 26.3.1"}, "notes": ["A carrier's mass is the harmonic mean over directions.", "The distance to the next band is the least at one k-point, among the states within 0.1 eV of the edge.", "Coordinates of k are in the reciprocal axes of the conventional cell.", "The remaining notes are on the crystal's structure and ground state.", "A real form can lie above another if it is made at high pressure or temperature. DFT can also misrank two forms, as r²SCAN puts rutile above anatase, and hcp Co above bcc.", "r²SCAN puts Cu's and Ag's filled d levels too high, so such a compound's gap is typically 0.8 to 1.5 eV too narrow, and can close."], "caution": "Some of these results are doubtful; see the notes after them.", "structure": {"cell": {"a": 7.806, "b": 7.871, "c": 7.885}, "sites": [["Ag", "4c", 0, 0.0043, 0.25], ["Ag", "4c", 0, 0.5061, 0.25], ["Nb", "8d", 0.25, 0.25, 0], ["O", "8e", 0.2091, 0, 0], ["O", "8f", 0, 0.2888, 0.0343], ["O", "8g", 0.2153, 0.7436, 0.25]], "relaxed_in": "r²SCAN", "starting_structure": "a calculated one from the Materials Project"}, "values": {"electron_mass_mₑ": 0.46, "electron_masses_by_direction_mₑ": {"along b": 0.32, "along c": 0.33, "along a": 2.6}, "electron_density_of_states_mass_mₑ": 0.84, "effective_density_of_conduction_states_at_300_K_per_cm3": 1.9e+19, "conduction_bottom_at": "zone-boundary point k = (0, 1, 0)", "distance_to_the_next_conduction_band_eV": 0.01, "hole_mass_mₑ": 1.8, "hole_masses_by_direction_mₑ": {"along c": 1.4, "along b": 1.7, "along a": 2.4}, "hole_density_of_states_mass_mₑ": 1.7, "effective_density_of_valence_states_at_300_K_per_cm3": 5.5e+19, "valence_top_at": "zone-boundary point k = (0, 1, 0)", "distance_to_the_next_valence_band_eV": 0.0}, "ground_state": {"method": "r²SCAN", "program": "dft", "energy_above_hull_meV_per_atom": 25, "magnetic_order": "none"}, "notes_on_the_results": {"notes": ["The gap of these bands, 1.41 eV, is well under HSE06's with spin–orbit coupling, 2.36, so their edges may be other states than the real ones, or have other shapes.", "The remaining notes are on the crystal's structure and ground state.", "The crystal lies 25 meV per atom above another structure of this formula, one built by analogy in space group C2/m."], "on_the_method": {"known_error": "These bands' gap is far from HSE06's, which our tests don't cover, and a light band's mass can then be off by a factor of two or more."}}, "run_times": {"this_property": ["r²SCAN single point with band energies, 6 runs (20 atoms, 32 k-points): from 7 s (bands at 50 k-points) to 28 s (bands at 320 k-points) on 16 vCPUs (AMD EPYC), summing to 1.9 min.", "BoltzTraP2, band interpolation and Boltzmann transport (20 atoms, 12 bands, 797 irreducible k-points): 29 s on 4 vCPUs (AMD EPYC).", "Together these used 33 vCPU-minutes."]}}